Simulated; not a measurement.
{"conductor": "IrSi (MnP type)", "space_group": "Pnma (62)", "shape": "a free-standing wire along [001]", "atoms_in_the_bare_cut's_repeat": "Ir6Si6", "nominal_diameter_nm_at_r²SCAN's_lattice": 0.59, "series": ["The wires of IrSi (MnP type) along [001]"], "about": "The ballistic conductance counts the channels that are open along the current, with the atoms at rest. It's the most that this perfect periodic structure could pass, with ideal contacts, and isn't a resistivity: a real line conducts far less once it's longer than a mean free path, and roughness can scatter its surface's states most.", "method": "Plane-wave PAW DFT in VASP, in r²SCAN, PBEsol and RPBE, at 450 eV, with the datasets Si and Ir, about 11 Å of vacuum and no dipole correction. The structure is r²SCAN's, and in PBEsol and RPBE it's scaled evenly to that method's own bulk volume, without being relaxed again. The self-consistent run, which gives the work function, has a Gaussian smearing of 0.06 eV, and k-points that span 60 Å or more. In its fixed potential we took the bands and their slopes at 41 k-points in r²SCAN, on a mesh that is 4 times as fine near the Fermi level. Our own script then continued each level linearly across its cell of that mesh, found the chemical potential at 300 K, and averaged the number of open channels over the electrons' energies. The bulk's values are calculated likewise, along the same direction. The nominal diameter and cross-section are those of a cylinder that holds the conductor's atoms at the bulk's mean volume for an atom. The excess energy is at 0 K, over as much of the bulk crystal as its atoms make. 1 fΩ m² is 10⁻¹⁵ Ω m², and one quantum is 77.5 µS.", "structure_found_by": "Of the round cuts of about this diameter through the crystal, we took the one that breaks the fewest bonds for its girth and keeps near the formula, by a count of bonds and not by DFT. It keeps r²SCAN's bulk lattice along its axis, in the shortest repeat. PBEsol relaxed all its atoms, both as cut and from a shaken start with no symmetry. The shaken one ended no lower, to within 5 meV, so r²SCAN then relaxed the other. Longer repeats and other packings weren't searched, so it needn't be the lowest form, and a real wire might reconstruct or break up. r²SCAN's relaxation has 0.1 eV of smearing, and k-points that span 80 Å or more. With those it also tried a start with parallel moments and one with mixed signs. The cell is 0.022 eV lower with moments, so it was relaxed again with them, and the other methods start from those. Each method's final run also started from larger moments, whose state is taken, with no further relaxation, if it's over 3 meV lower. r²SCAN was also searched again with its final run's settings, from parallel and mixed moments, and the lowest settled state is taken if it's over 3 meV lower, in that method alone and with no further relaxation. Another magnetic order may be lower still.", "tests": "Our sums gave free electrons' exact conductance within 1% in one, two and three dimensions, but they can miscount at a node or a small gap, usually upwards, unless the mesh there is very fine. Several metals' bulk conductances are within about 1% of those that a second code, our DFT code, gave by another method, and CoSi's and CuAl2's within 3%. A finer mesh moved most tested bulks' by at most about 1%. In six wires, of Cu, Ru, Mo, NiAl, CoSi and NbAs, a cutoff of 600 eV, 5 Å more vacuum or denser k-points in the self-consistent run moved r²SCAN's conductance by at most 1.3%, its excess energy by 0.2% and its work function by 0.09 eV (2%). Two other settings matter more. ", "lab_check": "The conductance hasn't been checked against measurements. The work functions missed our check, on 24 clean faces of ten elements, in films of 1.5 nm or more, against Derry, Kern and Worth's recommended values (as arXiv:1902.07811 quotes them). On average r²SCAN's were 0.28 eV (5.9%) off, PBEsol's 0.20 eV (4.2%) and RPBE's 0.41 eV (8.7%), mostly too low, where our mark was 5%. Their changes between faces were 38 to 43% off, against a mark of 35%, though about 89% had the right sign.", "doubts": ["Some of these results are doubtful; see the notes after them."], "results": {"r²SCAN": {"ballistic_conductance_along": {"[001]": {"in_quanta_of_2e2_over_h": 2.21, "per_area_of_the_cross_section_per_fOhm_m2": 0.632, "the_bulk's_per_fOhm_m2": 0.318, "over_the_bulk's": 1.99, "quanta_with_the_chemical_potential_shifted_by_eV": {"-0.2": 2.39, "-0.1": 2.48, "+0.1": 1.99, "+0.2": 1.75}, "percent_in_the_up_spin": 55, "conductivity_over_the_bulk's_if_all_states_had_one_lifetime": 3.08}}, "density_of_states_at_the_chemical_potential_per_eV_and_atom_of_the_conductor": 0.343, "the_bulk's_density_of_states": 0.323, "work_function_eV": 4.66, "excess_energy_eV_per_atom": 1.5, "excess_energy_per_nominal_surface_J_m2": 2.49, "moments_in_the_atoms'_spheres_muB": {"least": -0.03, "most": 0.36, "sum": 0.74}}, "PBEsol": {"lengths_scaled_by": 0.9965, "ballistic_conductance_along": {"[001]": {"in_quanta_of_2e2_over_h": 2.37, "per_area_of_the_cross_section_per_fOhm_m2": 0.684, "the_bulk's_per_fOhm_m2": 0.33, "over_the_bulk's": 2.07, "quanta_with_the_chemical_potential_shifted_by_eV": {"-0.2": 2.24, "-0.1": 2.49, "+0.1": 2.09, "+0.2": 2.14}, "percent_in_the_up_spin": 58, "conductivity_over_the_bulk's_if_all_states_had_one_lifetime": 3.09}}, "density_of_states_at_the_chemical_potential_per_eV_and_atom_of_the_conductor": 0.403, "the_bulk's_density_of_states": 0.352, "work_function_eV": 4.65, "excess_energy_eV_per_atom": 1.582, "excess_energy_per_nominal_surface_J_m2": 2.64, "moments_in_the_atoms'_spheres_muB": {"least": 0.0, "most": 0.32, "sum": 0.68}}, "RPBE": {"lengths_scaled_by": 1.0094, "ballistic_conductance_along": {"[001]": {"in_quanta_of_2e2_over_h": 2.35, "per_area_of_the_cross_section_per_fOhm_m2": 0.658, "the_bulk's_per_fOhm_m2": 0.325, "over_the_bulk's": 2.03, "quanta_with_the_chemical_potential_shifted_by_eV": {"-0.2": 2.22, "-0.1": 2.47, "+0.1": 2.01, "+0.2": 1.89}, "percent_in_the_up_spin": 57, "conductivity_over_the_bulk's_if_all_states_had_one_lifetime": 3.12}}, "density_of_states_at_the_chemical_potential_per_eV_and_atom_of_the_conductor": 0.42, "the_bulk's_density_of_states": 0.371, "work_function_eV": 4.51, "excess_energy_eV_per_atom": 1.254, "excess_energy_per_nominal_surface_J_m2": 2.04, "moments_in_the_atoms'_spheres_muB": {"least": 0.0, "most": 0.34, "sum": 0.7}}, "PBEsol+SOC": {"no_result": "It's magnetic in PBEsol, and we added spin–orbit coupling only where there are no moments."}}, "agreement_on_the_conductance_per_area": {"[001]": {"range_across_methods_as_percent_of_their_mean": 8, "it_is": "above the bulk's in every method"}}, "inside_the_wire": {"about": "In r²SCAN. The shares of the conductance along [001] weigh each state by its projections on the atoms' spheres, which favour d orbitals.", "a_bond_joins_atoms_of_the_ideal_cut_within_A": 2.89, "percent_of_the_bulk's_bonds_lost": 42, "mean_change_in_a_bond's_length_percent": 0.5, "widest_distance_across_between_nuclei_A": 4.9, "percent_of_atoms_that_lost_a_bond": 92, "percent_of_the_conductance_on_those": 99}, "structure_in_r²SCAN": {"repeat_A": [[6.2777, 0.0, 0.0]], "currents'_directions": {"[001]": [1.0, 0.0, 0.0]}, "atoms_A": [["Si", 5.506, 4.125, 7.286], ["Ir", 1.455, 4.125, 8.343], ["Ir", 1.725, 4.125, 5.826], ["Si", 3.352, 2.473, 6.529], ["Si", 3.352, 5.778, 6.53], ["Ir", 5.35, 2.765, 5.388], ["Ir", 5.35, 5.486, 5.388], ["Ir", 3.998, 2.846, 8.716], ["Ir", 3.998, 5.404, 8.717], ["Si", 3.676, 4.125, 4.563], ["Si", -0.048, 2.627, 9.225], ["Si", -0.048, 5.622, 9.225]], "their_moments_muB": [0.0, 0.02, 0.04, 0.0, 0.0, 0.37, 0.37, -0.03, -0.03, 0.0, 0.01, 0.01]}, "notes_on_the_results": {"doubts": ["An atom moved by 0.7 Å from the ideal cut, so this has partly rebuilt itself, and may no longer have the named faces or the crystal's packing.", "It has moments in r²SCAN, unlike the bulk in these runs. r²SCAN tends to overestimate a metal's moments, so they may be too large or spurious.", "Its moments gain only 22 meV, on few k-points, and weren't checked on denser ones, which removed some such gains in other wires."]}, "run_times": ["r²SCAN relaxation of a bulk crystal, in VASP, 2 runs (8 atoms): 68 to 396 s each on 16 vCPUs (AMD EPYC).", "r²SCAN bands of a bulk crystal, in VASP (8 atoms): 623 s on 32 vCPUs (AMD EPYC).", "PBEsol relaxation of a bulk crystal, in VASP, 2 runs (8 atoms): 51 to 245 s each on 16 vCPUs (AMD EPYC).", "PBEsol bands of a bulk crystal, in VASP (8 atoms): 391 s on 32 vCPUs (AMD EPYC).", "RPBE relaxation of a bulk crystal, in VASP, 2 runs (8 atoms): 37 to 242 s each on 16 vCPUs (AMD EPYC).", "RPBE bands of a bulk crystal, in VASP (8 atoms): 320 s on 32 vCPUs (AMD EPYC).", "PBEsol bands with spin–orbit coupling of a bulk crystal, in VASP (8 atoms): 1,345 s on 32 vCPUs (Intel Xeon).", "PBEsol relaxation of a wire, in VASP, which ended unfinished, 2 runs (12 atoms): 368 to 433 s each on 32 vCPUs (AMD EPYC).", "PBEsol relaxation of a wire, in VASP, 2 runs (12 atoms): 22 to 81 s each on 32 vCPUs (AMD EPYC).", "r²SCAN relaxation of a wire, in VASP, 2 runs (12 atoms): 430 to 923 s each on 32 vCPUs (AMD EPYC).", "r²SCAN single point of a wire, in VASP, 5 runs (12 atoms): 273 to 537 s each on 32 vCPUs (AMD EPYC, Intel Xeon).", "r²SCAN relaxation of a wire, in VASP, which ended unfinished (12 atoms): 1,595 s on 32 vCPUs (AMD EPYC).", "r²SCAN bands of a wire, in VASP (12 atoms): 633 s on 32 vCPUs (AMD EPYC).", "r²SCAN single point of a bulk crystal, in VASP (8 atoms): 183 s on 16 vCPUs (Intel Xeon).", "PBEsol bands of a wire, in VASP (12 atoms): 357 s on 32 vCPUs (AMD EPYC).", "PBEsol single point of a wire, in VASP (12 atoms): 67 s on 32 vCPUs (Intel Xeon).", "PBEsol single point of a bulk crystal, in VASP (8 atoms): 110 s on 16 vCPUs (AMD EPYC).", "RPBE bands of a wire, in VASP (12 atoms): 530 s on 32 vCPUs (AMD EPYC).", "RPBE single point of a wire, in VASP (12 atoms): 94 s on 32 vCPUs (Intel Xeon).", "RPBE single point of a bulk crystal, in VASP (8 atoms): 114 s on 16 vCPUs (AMD EPYC)."]}